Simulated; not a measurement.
{"material": "amorphous Hf₀.₇Ta₀.₃O₂.₁₅ on monolayer MoSe₂", "family": "amorphous insulators on monolayer channels", "design": {"channel": "MoSe2", "host": "Hf", "guest": "Ta", "share": 0.3, "nitrogen": 0}, "what": "one periodic stack of amorphous Hf₀.₇Ta₀.₃O₂.₁₅ and monolayer MoSe₂, with two interfaces", "formula": "Hf28Mo12Ta12H8O90Se24", "method": "A stack is periodic, with one perfect trigonal prismatic sheet of 12 formula units between the two faces of a film of the insulator. The film was melted and quenched alone by the learned potential PET-MAD, with every mass set to 25 u, and four hydrogens on each face, which extra anions balance (two H₂O in an oxide). Restraints kept it within 21 Å, the anions apart, and each hydrogen on an anion near its face. That potential, with D3's dispersion, laid the sheet on the film and set the stack's height. Then r²SCAN+rVV10 relaxed its atoms for up to about eight steps at Γ, and r²SCAN at one other k-point lined up the sheet and the film's middle by the potentials at their atoms. The insulator's edges are medians over 6 cells of the glass alone, which PET-MAD quenched and r²SCAN relaxed. They are from PBE0 with 1/ε∞ of exact exchange, in one snapshot of PET-MAD's zero-point and 300 K vibrations. The sheet is cut from the 2H crystal, as r²SCAN+rVV10 relaxes that. Its edges are the free sheet's in HSE06, each moved as spin–orbit coupling moves r²SCAN's. The code is our DFT code, but for the crystal, the spin–orbit shifts and the glass's ε∞, which are VASP's.", "check_against_measurements": {"summary": "This method failed its check, against 20 barriers for holes by photoemission on MoS₂ and WS₂ of one or more layers. A change of insulator was 1.31 eV off (root mean square), where 0.5 was allowed and predicting no change gives 1.28. The values were 1.0 eV off, and the worst, one each of TiO₂ and ZnO, 2.5 eV. Three changes of channel on silica were 0.95 eV off, against 0.57. Six conduction edges by internal photoemission were from 0.4 eV too low to 1.4 eV too high. These figures are from before hydrogen was tethered to the anions in the melt. The channel's gap, which the barrier for electrons subtracts, is unchecked, as are the density, the permittivity and the bonds.", "properties": {}}, "caveats": ["The barriers rest on the dipoles of the film's faces, which the potential and the assumed amount of hydrogen set, and the standard errors leave that out. The potential feels no long-range field, and nothing keeps a film unpolarised. So a stack's barriers are for the film's middle, between faces whose own can differ by 2 eV. An insulator that is grown on a sheet may meet it quite differently, and its screening of the sheet's gap isn't included.", "A stack has a gap if r²SCAN gives it over 0.3 eV at its one k-point. The others are averaged in, and the mean is unsound if they are the majority.", "By our own rule, a cell is partly crystallised if its cations' strongest Bragg peak is over half a perfect crystal's. Glassy ones have 0.15 to 0.4 of it, and some lie between.", "The hybrid's gaps of these glasses can miss those of real films by about 2 eV either way. Silica's is 9.9 eV against a measured 8.9 (Afanas'ev and Stesmans, 2000).", "The quick quench leaves defects in some films, such as molecules of water, or silicon with under four anions."], "this_stack": {"electron_barrier_ev": 1.306, "hole_barrier_ev": 2.662, "r2scan_gap_at_one_k_point_ev": 2.004}, "mean_of_all_stacks": {"electron_barrier_ev": 1.272, "hole_barrier_ev": 2.693, "percent_with_a_gap": 100.0}, "partly_crystallised": false, "strongest_bragg_peak_of_the_cations": 0.45, "closest_pair_across_without_hydrogen": {"atoms": "Se–O", "angstrom": 3.06}, "hydrogens_on_no_anion": 0, "oxygens_with_two_or_more_hydrogens": 0, "quench_ps": 13.8, "structure_from_learned_potential": {"lattice_angstrom": [[11.46, 0.0, 0.0], [-5.73, 9.924, 0.0], [0.0, 0.0, 26.605]], "sites_fractional": [["Mo", 0.1704, 0.6566, 0.0654], ["Se", 0.8363, 0.3237, 0.0024], ["Se", 0.8368, 0.3227, 0.1268], ["Mo", 0.3371, 0.9891, 0.066], ["Se", 0.0032, 0.6567, 0.0035], ["Se", 0.0029, 0.6555, 0.1278], ["Mo", 0.1723, 0.1566, 0.0647], ["Se", 0.8369, 0.8228, 0.0031], ["Se", 0.8356, 0.8244, 0.1276], ["Mo", 0.3369, 0.4899, 0.0651], ["Se", 0.0044, 0.1564, 0.0024], ["Se", 0.0061, 0.1588, 0.1249], ["Mo", 0.5026, 0.8225, 0.0651], ["Se", 0.171, 0.4912, 0.0026], ["Se", 0.1697, 0.4894, 0.1271], ["Mo", 0.5033, 0.3238, 0.0654], ["Se", 0.1697, 0.9868, 0.0044], ["Se", 0.1704, 0.9906, 0.1279], ["Mo", 0.6697, 0.6568, 0.0654], ["Se", 0.3373, 0.3233, 0.0026], ["Se", 0.3366, 0.3234, 0.1275], ["Mo", 0.8358, 0.9895, 0.0646], ["Se", 0.5036, 0.6564, 0.003], ["Se", 0.5025, 0.6563, 0.1274], ["Mo", 0.6699, 0.1563, 0.0648], ["Se", 0.3361, 0.8231, 0.0032], ["Se", 0.3368, 0.8224, 0.1279], ["Mo", 0.8365, 0.4898, 0.0652], ["Se", 0.5023, 0.1562, 0.0031], ["Se", 0.5044, 0.1573, 0.1277], ["Mo", 0.0025, 0.8224, 0.0661], ["Se", 0.67, 0.4905, 0.0033], ["Se", 0.6701, 0.4903, 0.1275], ["Mo", 0.0039, 0.3248, 0.0642], ["Se", 0.6695, 0.9894, 0.0025], ["Se", 0.6691, 0.9897, 0.1266], ["O", 0.5515, 0.4998, 0.4423], ["Hf", 0.3016, 0.747, 0.5879], ["Ta", 0.9625, 0.366, 0.3748], ["O", 0.4896, 0.3123, 0.6705], ["O", 0.3952, 0.7952, 0.3735], ["Hf", 0.8881, 0.5133, 0.6673], ["Ta", 0.4629, 0.5696, 0.3737], ["O", 0.5731, 0.011, 0.6595], ["O", 0.9268, 0.8158, 0.3392], ["Hf", 0.748, 0.9451, 0.4963], ["O", 0.7316, 0.4965, 0.6297], ["Ta", 0.9964, 0.7192, 0.7866], ["O", 0.6452, 0.7908, 0.669], ["O", 0.352, 0.5651, 0.427], ["O", 0.9221, 0.9604, 0.6761], ["O", 0.0642, 0.1305, 0.3134], ["O", 0.1702, 0.0938, 0.9035], ["Hf", 0.1649, 0.1862, 0.3773], ["Ta", 0.4715, 0.4633, 0.6941], ["Hf", 0.5692, 0.1741, 0.6937], ["Hf", 0.5958, 0.9027, 0.7145], ["O", 0.0706, 0.2943, 0.3924], ["O", 0.1333, 0.2293, 0.6802], ["O", 0.9297, 0.1058, 0.5062], ["O", 0.5017, 0.4401, 0.2478], ["O", 0.8431, 0.7323, 0.7798], ["Hf", 0.084, 0.6655, 0.4947], ["O", 0.4424, 0.6811, 0.577], ["O", 0.1681, 0.1529, 0.7875], ["O", 0.0131, 0.4571, 0.7134], ["O", 0.2471, 0.7388, 0.6627], ["O", 0.7717, 0.9918, 0.4236], ["O", 0.8596, 0.4853, 0.3614], ["O", 0.7451, 0.4388, 0.4626], ["O", 0.1151, 0.5355, 0.3541], ["Hf", 0.6438, 0.7387, 0.5951], ["O", 0.0278, 0.0106, 0.5708], ["O", 0.3372, 0.9821, 0.4341], ["O", 0.1282, 0.7396, 0.5695], ["O", 0.5908, 0.0944, 0.4308], ["O", 0.3132, 0.0642, 0.8256], ["O", 0.3337, 0.5098, 0.6778], ["O", 0.3499, 0.0378, 0.7111], ["Hf", 0.9954, 0.1113, 0.6258], ["Ta", 0.1497, 0.2793, 0.7467], ["O", 0.6276, 0.7155, 0.5139], ["O", 0.9349, 0.0056, 0.8418], ["Ta", 0.5701, 0.3687, 0.5973], ["O", 0.368, 0.466, 0.5157], ["O", 0.6492, 0.9635, 0.853], ["O", 0.0455, 0.7935, 0.8499], ["Ta", 0.0166, 0.832, 0.5717], ["O", 0.6128, 0.7441, 0.3885], ["Hf", 0.673, 0.4471, 0.3887], ["Hf", 0.8867, 0.097, 0.2956], ["O", 0.9144, 0.6655, 0.5221], ["O", 0.9641, 0.48, 0.6105], ["Hf", 0.4366, 0.329, 0.4886], ["Hf", 0.3156, 0.4471, 0.5873], ["O", 0.5212, 0.196, 0.5091], ["Ta", 0.7059, 0.2601, 0.4792], ["O", 0.8282, 0.7585, 0.5936], ["O", 0.1579, 0.7706, 0.3209], ["O", 0.0373, 0.4785, 0.4995], ["Hf", 0.0638, 0.0494, 0.4881], ["O", 0.4227, 0.7619, 0.7393], ["Hf", 0.1016, 0.9954, 0.8409], ["O", 0.0278, 0.0165, 0.4125], ["O", 0.3391, 0.3637, 0.3532], ["O", 0.7045, 0.9294, 0.5771], ["Hf", 0.4242, 0.6577, 0.4916], ["O", 0.1999, 0.5356, 0.5804], ["Hf", 0.0023, 0.3744, 0.5636], ["Hf", 0.6708, 0.0939, 0.5882], ["O", 0.5306, 0.2373, 0.7644], ["O", 0.8566, 0.8495, 0.4747], ["O", 0.1485, 0.7051, 0.755], ["O", 0.5858, 0.5167, 0.3402], ["Hf", 0.5976, 0.9333, 0.3846], ["O", 0.3, 0.7438, 0.504], ["O", 0.8665, 0.1805, 0.6141], ["O", 0.63, 0.5889, 0.7204], ["Hf", 0.7433, 0.6281, 0.4861], ["O", 0.8353, 0.2419, 0.8309], ["O", 0.6199, 0.4667, 0.5357], ["Ta", 0.2684, 0.6925, 0.3262], ["Hf", 0.2406, 0.6087, 0.7219], ["O", 0.208, 0.4549, 0.7689], ["O", 0.6885, 0.1084, 0.7445], ["O", 0.5723, 0.289, 0.331], ["O", 0.5133, 0.2724, 0.4214], ["O", 0.5993, 0.2184, 0.6157], ["O", 0.7518, 0.3407, 0.703], ["Hf", 0.9884, 0.6915, 0.3616], ["Hf", 0.1703, 0.8518, 0.6955], ["O", 0.2439, 0.2072, 0.4617], ["O", 0.5163, 0.5172, 0.6206], ["O", 0.8392, 0.2879, 0.4286], ["O", 0.1234, 0.2892, 0.5836], ["O", 0.7432, 0.8983, 0.7565], ["O", 0.9529, 0.7029, 0.6978], ["O", 0.7943, 0.2929, 0.542], ["O", 0.9608, 0.205, 0.7612], ["Hf", 0.8059, 0.7902, 0.7116], ["Ta", 0.4433, 0.1032, 0.3835], ["Ta", 0.3465, 0.15, 0.7659], ["O", 0.3838, 0.6006, 0.3193], ["Hf", 0.8058, 0.0434, 0.8108], ["Hf", 0.4511, 0.9687, 0.4908], ["O", 0.3081, 0.1299, 0.3509], ["O", 0.5335, 0.8536, 0.4634], ["O", 0.8411, 0.0596, 0.2255], ["O", 0.8822, 0.2603, 0.3188], ["Hf", 0.8637, 0.3173, 0.7563], ["O", 0.3586, 0.3338, 0.7461], ["O", 0.8771, 0.5032, 0.7895], ["O", 0.7991, 0.6569, 0.4112], ["O", 0.1046, 0.9067, 0.76], ["O", 0.3855, 0.295, 0.5706], ["O", 0.3363, 0.1896, 0.2542], ["O", 0.5262, 0.0345, 0.3416], ["O", 0.6593, 0.0678, 0.5125], ["O", 0.0735, 0.7152, 0.426], ["O", 0.4454, 0.9404, 0.5681], ["O", 0.1218, 0.8996, 0.6324], ["O", 0.7472, 0.9465, 0.333], ["O", 0.309, 0.7246, 0.2555], ["Ta", 0.4395, 0.3202, 0.3044], ["O", 0.1162, 0.9117, 0.5108], ["Hf", 0.8315, 0.8555, 0.392], ["H", 0.369, 0.697, 0.2418], ["H", 0.8984, 0.0843, 0.1964], ["H", 0.2715, 0.1003, 0.2652], ["H", 0.566, 0.5324, 0.2555], ["H", 0.5702, 0.9044, 0.8716], ["H", 0.2629, 0.1276, 0.9124], ["H", 0.7865, 0.4843, 0.797], ["H", 0.7661, 0.2361, 0.853]]}, "structure_after_r2scan": {"lattice_angstrom": [[11.46, 0.0, 0.0], [-5.73, 9.924, 0.0], [0.0, 0.0, 26.605]], "sites_fractional": [["Mo", 0.1926, 0.6032, 0.0632], ["Se", 0.8592, 0.2699, 0.0008], ["Se", 0.8585, 0.2704, 0.1256], ["Mo", 0.3595, 0.9361, 0.0636], ["Se", 0.026, 0.6033, 0.0007], ["Se", 0.026, 0.6032, 0.1258], ["Mo", 0.1935, 0.1027, 0.063], ["Se", 0.8598, 0.7702, 0.0005], ["Se", 0.8588, 0.7694, 0.1255], ["Mo", 0.3587, 0.4359, 0.0631], ["Se", 0.0252, 0.1036, 0.0014], ["Se", 0.0272, 0.1028, 0.1247], ["Mo", 0.5255, 0.7694, 0.0626], ["Se", 0.1919, 0.4362, 0.0008], ["Se", 0.1929, 0.4368, 0.1259], ["Mo", 0.5261, 0.2701, 0.0633], ["Se", 0.1933, 0.9352, 0.0011], ["Se", 0.1928, 0.9362, 0.1259], ["Mo", 0.6927, 0.6032, 0.0629], ["Se", 0.3598, 0.2697, 0.0008], ["Se", 0.3593, 0.2697, 0.1257], ["Mo", 0.8581, 0.9357, 0.0631], ["Se", 0.5256, 0.6025, 0.0005], ["Se", 0.5256, 0.603, 0.1253], ["Mo", 0.6925, 0.1028, 0.0633], ["Se", 0.3587, 0.7699, 0.0006], ["Se", 0.3598, 0.7693, 0.1256], ["Mo", 0.8592, 0.4369, 0.0631], ["Se", 0.5257, 0.103, 0.001], ["Se", 0.5264, 0.1035, 0.1259], ["Mo", 0.026, 0.7697, 0.0632], ["Se", 0.6926, 0.4365, 0.0006], ["Se", 0.6926, 0.437, 0.1257], ["Mo", 0.0257, 0.2706, 0.0635], ["Se", 0.6924, 0.9364, 0.0003], ["Se", 0.6906, 0.9349, 0.1255], ["O", 0.5449, 0.5195, 0.4415], ["Hf", 0.2911, 0.7546, 0.588], ["Ta", 0.9571, 0.3907, 0.3754], ["O", 0.4844, 0.3224, 0.6667], ["O", 0.3887, 0.8181, 0.3769], ["Hf", 0.8772, 0.5179, 0.6651], ["Ta", 0.4598, 0.5906, 0.372], ["O", 0.5601, 0.0125, 0.6593], ["O", 0.9262, 0.8427, 0.3402], ["Hf", 0.7406, 0.9635, 0.4979], ["O", 0.725, 0.4962, 0.6243], ["Ta", 0.9861, 0.7226, 0.7857], ["O", 0.6377, 0.8, 0.6685], ["O", 0.3491, 0.5824, 0.426], ["O", 0.9143, 0.9699, 0.6757], ["O", 0.0602, 0.1568, 0.3173], ["O", 0.1618, 0.0849, 0.9054], ["Hf", 0.1589, 0.213, 0.3812], ["Ta", 0.4665, 0.4711, 0.6916], ["Hf", 0.5601, 0.1806, 0.6936], ["Hf", 0.5865, 0.9087, 0.7149], ["O", 0.0647, 0.3211, 0.3967], ["O", 0.1228, 0.2383, 0.6805], ["O", 0.9224, 0.1272, 0.5093], ["O", 0.494, 0.4439, 0.249], ["O", 0.8367, 0.7421, 0.779], ["Hf", 0.0772, 0.6779, 0.4939], ["O", 0.4346, 0.693, 0.5776], ["O", 0.1611, 0.1603, 0.7879], ["O", 0.0036, 0.4629, 0.7133], ["O", 0.2363, 0.7432, 0.6618], ["O", 0.7658, 0.0125, 0.4252], ["O", 0.8546, 0.5095, 0.3615], ["O", 0.7449, 0.4661, 0.4648], ["O", 0.1097, 0.5601, 0.3538], ["Hf", 0.634, 0.7438, 0.5945], ["O", 0.0182, 0.0231, 0.5715], ["O", 0.3311, 0.0038, 0.4386], ["O", 0.122, 0.7527, 0.5681], ["O", 0.5795, 0.1075, 0.4346], ["O", 0.3067, 0.0707, 0.8243], ["O", 0.3238, 0.5162, 0.6751], ["O", 0.3408, 0.0452, 0.7096], ["Hf", 0.9853, 0.1235, 0.6264], ["Ta", 0.1423, 0.2868, 0.7471], ["O", 0.6214, 0.7354, 0.513], ["O", 0.9309, 0.0121, 0.8417], ["Ta", 0.5604, 0.3705, 0.5916], ["O", 0.3579, 0.4812, 0.516], ["O", 0.6451, 0.9681, 0.8527], ["O", 0.0377, 0.7971, 0.8485], ["Ta", 0.0113, 0.8472, 0.5714], ["O", 0.6086, 0.7668, 0.3862], ["Hf", 0.6703, 0.4683, 0.3909], ["Hf", 0.8875, 0.1237, 0.2949], ["O", 0.912, 0.6843, 0.5215], ["O", 0.9611, 0.4836, 0.6107], ["Hf", 0.4307, 0.3559, 0.4902], ["Hf", 0.3065, 0.4596, 0.5893], ["O", 0.5345, 0.2584, 0.5234], ["Ta", 0.6961, 0.2809, 0.4797], ["O", 0.8206, 0.7702, 0.5921], ["O", 0.1567, 0.7997, 0.3229], ["O", 0.0305, 0.4913, 0.4962], ["Hf", 0.0569, 0.068, 0.4901], ["O", 0.4128, 0.7665, 0.7387], ["Hf", 0.0965, 0.999, 0.8412], ["O", 0.0211, 0.0405, 0.4145], ["O", 0.3322, 0.3851, 0.352], ["O", 0.6931, 0.9375, 0.5775], ["Hf", 0.4179, 0.6694, 0.4912], ["O", 0.1918, 0.5472, 0.5757], ["Hf", 0.9946, 0.3822, 0.56], ["Hf", 0.6595, 0.0985, 0.5903], ["O", 0.5203, 0.2457, 0.7626], ["O", 0.8529, 0.8723, 0.4766], ["O", 0.1394, 0.7113, 0.754], ["O", 0.5801, 0.5328, 0.3407], ["Hf", 0.5955, 0.9537, 0.3844], ["O", 0.2925, 0.7539, 0.5023], ["O", 0.8548, 0.1893, 0.6151], ["O", 0.6251, 0.5953, 0.7187], ["Hf", 0.7405, 0.6487, 0.4874], ["O", 0.8255, 0.2478, 0.8299], ["O", 0.6095, 0.5027, 0.5371], ["Ta", 0.2658, 0.7202, 0.3279], ["Hf", 0.2306, 0.6142, 0.7214], ["O", 0.2015, 0.4629, 0.7685], ["O", 0.6777, 0.116, 0.7426], ["O", 0.5635, 0.3046, 0.3379], ["O", 0.5213, 0.2896, 0.4297], ["O", 0.5929, 0.2237, 0.6168], ["O", 0.743, 0.3493, 0.7028], ["Hf", 0.9849, 0.7155, 0.3618], ["Hf", 0.1622, 0.8586, 0.6951], ["O", 0.2372, 0.2284, 0.4631], ["O", 0.5117, 0.53, 0.6203], ["O", 0.822, 0.3097, 0.426], ["O", 0.1151, 0.3008, 0.5843], ["O", 0.7359, 0.9074, 0.7562], ["O", 0.944, 0.7075, 0.6971], ["O", 0.7931, 0.3101, 0.5393], ["O", 0.9528, 0.2111, 0.7617], ["Hf", 0.7981, 0.7997, 0.7112], ["Ta", 0.4412, 0.1238, 0.3876], ["Ta", 0.3359, 0.1559, 0.7648], ["O", 0.3785, 0.6252, 0.3194], ["Hf", 0.8023, 0.0502, 0.8114], ["Hf", 0.4384, 0.9672, 0.4907], ["O", 0.3048, 0.1555, 0.3578], ["O", 0.5291, 0.8668, 0.4635], ["O", 0.8627, 0.0966, 0.2235], ["O", 0.8842, 0.2873, 0.3185], ["Hf", 0.8543, 0.3234, 0.7557], ["O", 0.3487, 0.3388, 0.7431], ["O", 0.8702, 0.5088, 0.7907], ["O", 0.7927, 0.6795, 0.4115], ["O", 0.0967, 0.9131, 0.759], ["O", 0.3725, 0.3128, 0.5716], ["O", 0.333, 0.191, 0.2592], ["O", 0.5226, 0.0566, 0.344], ["O", 0.6439, 0.0834, 0.5145], ["O", 0.0665, 0.7356, 0.4266], ["O", 0.4307, 0.9483, 0.5675], ["O", 0.1136, 0.9087, 0.6327], ["O", 0.7475, 0.9741, 0.3335], ["O", 0.3146, 0.7641, 0.2587], ["Ta", 0.4306, 0.3309, 0.3068], ["O", 0.1118, 0.9318, 0.5113], ["Hf", 0.8282, 0.878, 0.3926], ["H", 0.3746, 0.7372, 0.2444], ["H", 0.9237, 0.0965, 0.1985], ["H", 0.2809, 0.0966, 0.2678], ["H", 0.5658, 0.5349, 0.2543], ["H", 0.5763, 0.9271, 0.8776], ["H", 0.2514, 0.1184, 0.9181], ["H", 0.7818, 0.4872, 0.8028], ["H", 0.7622, 0.2458, 0.8542]]}, "definitions": "The barrier for holes is the channel's valence edge less the insulator's, and that for electrons is the insulator's conduction edge less the channel's. By our own rule, the glass's valence edge passes over one filled level for every 20 anions, which in oxides usually puts it 0.2 to 0.7 eV under the highest, and with nitrogen can put it further. Its conduction edge passes over up to as many empty levels that are spread over fewer than ten atoms.", "run_times": ["r²SCAN and HSE06 on the channel in our DFT code, 2 runs (3 to 12 atoms): 10 to 58 s each on 16 vCPUs (AMD EPYC).", "melt, quench and vibrations of the glass with PET-MAD, 6 runs (104 atoms): 1,465 to 3,469 s each on 4 vCPUs (AMD EPYC, Intel Xeon).", "r²SCAN relaxation of the glass in our DFT code, 6 runs (104 atoms): 164 to 480 s each on 16 vCPUs (AMD EPYC).", "levels of the glass in our DFT code, once with HSE06 and twice with dielectric-dependent PBE0, 6 runs (104 atoms): 425 to 805 s each on 16 vCPUs (AMD EPYC, Intel Xeon).", "melt and quench of the film with PET-MAD, 16 runs (138 atoms): 1,386 to 2,705 s each on 4 vCPUs (AMD EPYC, Intel Xeon).", "relaxation of the sheet on the film with PET-MAD and D3, 16 runs (174 atoms): 531 to 1,903 s each on 4 vCPUs (AMD EPYC).", "r²SCAN+rVV10 relaxation of the stack in our DFT code, 16 runs (174 atoms): 108 to 209 s each on 16 vCPUs (AMD EPYC, Intel Xeon)."]}